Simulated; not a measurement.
{"formula": "Cs5IrO6", "space_group": "C2/m", "property": "magnetic ordering temperature, exchange couplings and magnons", "method": {"name": "r²SCAN linear response, with a classical Monte Carlo", "program": "The DFT code and UppASD 6.0.2"}, "notes": ["These values belong to the calculated collinear order, which may well not be the real one, and another order would have others.", "The spins are turned slightly, with all the electrons free to relax, and the energy is mapped on E = −Σ J e·e over pairs of unit vectors, so a positive J favours parallel spins.", "The Curie–Weiss temperature is much rougher than an ordering temperature, and can have the wrong sign where couplings compete.", "A coupling's neighbours are the number of such pairs that an atom of its first site has, on average.", "An element's sites are numbered as they come in the structure.", "The values leave out spin–orbit coupling.", "The remaining notes are on the crystal's structure and ground state.", "Without a U, r²SCAN can turn an insulating oxide or halide with moments into a metal.", "The magnetic orders were compared without spin–orbit coupling, which is strong on Ir, and can change which is lowest.", "r²SCAN can give a metal moments that are too large, or that the real one lacks, and can choose the wrong order."], "caution": "Some of these results are doubtful; see the notes after them.", "structure": {"cell": {"a": 6.99, "b": 12.01, "c": 6.738, "beta": 111.21}, "sites": [["Cs", "2a", 0, 0, 0], ["Cs", "4g", 0, 0.3371, 0], ["Cs", "4h", 0, 0.1684, 0.5], ["Ir", "2d", 0, 0.5, 0.5], ["O", "4i", 0.3343, 0, 0.6794], ["O", "8j", 0.1731, 0.3876, 0.6772]], "relaxed_in": "r²SCAN", "starting_structure": "a calculated one from the Alexandria database"}, "values": {"curie_temperature_K": 48, "mean_field_temperature_K": 69, "curie_weiss_temperature_K": 69, "model_keeps_the_order": true, "magnon_bandwidth_meV": 34, "spin_wave_stiffness_meV_Å2": 105, "exchange_stiffness_pJ_per_m": 0.32, "mean_spins_with_what_they_induce_μB": {"Ir": 2.0}, "chief_couplings": [{"pair": "Ir–Ir", "distance_Å": 6.74, "neighbours": 2, "J_meV": 1.26}, {"pair": "Ir–Ir", "distance_Å": 6.95, "neighbours": 4, "J_meV": 1.43}, {"pair": "Ir–Ir", "distance_Å": 6.99, "neighbours": 2, "J_meV": 0.53}, {"pair": "Ir–Ir", "distance_Å": 7.76, "neighbours": 2, "J_meV": 4.63}, {"pair": "Ir–Ir", "distance_Å": 8.75, "neighbours": 4, "J_meV": -0.06}, {"pair": "Ir–Ir", "distance_Å": 15.52, "neighbours": 2, "J_meV": 0.5}]}, "ground_state": {"method": "r²SCAN", "program": "dft", "energy_above_hull_meV_per_atom": 17, "magnetic_order": "ferromagnetic", "kind_of_order_is_decided_in_this_method": false}, "notes_on_the_results": {"notes": ["An oxide or a halide without a gap is often a false metal, whose couplings can be far from the real crystal's.", "In this calculation it is a metal. The moments on O1 (0.20 μB) and O2 (0.12 μB) count as induced, and not as spins. Induced moments are by Hirshfeld's partitioning.", "All of one atom's couplings add up to: Ir +17.9 meV. The model fades them out between 12 and 24 Å, and each sum is of the faded ones, though the chief couplings are given whole.", "In the model this order is stable against every small turn, so no spiral, canting or other order lies lower.", "The magnons are from linear spin-wave theory without anisotropy. Their stiffness is the geometric mean of three principal values that run from 42 to 380 meV Å². The higher magnons would be broadened by the electrons' spin flips.", "The response is on a k-mesh of 336 points, with a smearing of 0.1 eV.", "A metal's distant couplings converge slowly. In our test on 142 metals of up to 16 atoms, by the force theorem, a k-mesh 1.5 times as fine, with the couplings faded out by 36 Å, changed the mean-field temperature by a median 1%. It changed those stiffnesses and magnon speeds that we would give as values by a median 3%, and one in ten by over 14%, and it reversed the order's stability against small turns in 9 of the metals.", "The remaining notes are on the crystal's structure and ground state.", "The magnetic order is undecided, since the lowest states are too close to rank with confidence."]}, "run_times": {"this_property": ["r²SCAN single point (12 atoms, 4×4×4 k-mesh, spin-polarised, light settings): 14 s on 4 vCPUs (Intel Xeon).", "r²SCAN single point with exchange couplings (12 atoms, 336 k-points, spin-polarised): 7.8 min on 8 vCPUs (Intel Xeon).", "UppASD, classical Heisenberg Monte Carlo temperature scan with the model's ground state and spin waves (1 spin and 109 couplings per cell, supercells of some thousands of spins): 2.4 min on 2 vCPUs (AMD EPYC).", "Together these used 68 vCPU-minutes."]}}